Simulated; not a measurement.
{"material": "Si₀.₂₈₁₂₅Ge₀.₇₁₈₇₅/Si₀.₇₈₁₂₅Ge₀.₂₁₈₇₅ on Si₀.₅Ge₀.₅(001)", "family": "junctions of silicon, germanium and tin", "design": {"substrate": "Si0.5Ge0.5", "face": "001", "first": "Si0.28125Ge0.71875", "second": "Si0.78125Ge0.21875"}, "junction": "Si₀.₂₈₁₂₅Ge₀.₇₁₈₇₅/Si₀.₇₈₁₂₅Ge₀.₂₁₈₇₅ on Si₀.₅Ge₀.₅(001)", "substrate": "Si0.5Ge0.5", "face": "001", "method": "VASP. Each layer is strained to the substrate's lattice and relaxed in r²SCAN+rVV10. Its band edges are HSE06's, plus the shift that spin–orbit coupling gives the valence edge in r²SCAN. A superlattice of the two, relaxed in r²SCAN, lines them up. An alloy's conduction edge is the centre of its lowest unfolded valley. Its valence edge comes from the centre of its cell's three top levels, split again by the standard three-band formula, with its parents' calculated splitting under this strain and the cell's own strength of spin–orbit coupling.", "check_against_measurements": {"summary": "Against 19 measured junctions on (001), the barrier for holes missed by 0.10 eV on average, which passed narrowly. Most were measured by only one laboratory each, 17 have pure silicon as one side, and only three differ in tin, by up to 10%. The four barriers for electrons all join silicon to alloys with at most 35% germanium, so those in germanium-rich or tin alloys are unchecked, as are junctions of germanium with its tin alloys, the (110) face and the gaps.", "properties": {"barrier for holes": {"bar": "met", "least_change_taken_as_resolved": "0.2 eV"}, "barrier for electrons": {"bar": "missed, with only four measured junctions against the six needed, though those were 0.05 eV off on average", "least_change_taken_as_resolved": "0.2 eV"}}}, "limits": "The atoms are at rest and the interfaces abrupt. Each layer is taken as coherent and uniform, whether or not it could be grown so. This method's gaps are mostly too small, by up to about 0.3 eV in cubic III–V compounds, 0.5 in cubic II–VI ones and 0.9 in ZnO, so it can close a narrow gap that is really open. Against the centre of the top levels in cells of 256 atoms, in r²SCAN without spin–orbit coupling, an alloy's valence edge was mostly within 0.04 eV, but up to 0.12 too low in alloys of very unlike anions, whose highest, partly localised level lay up to 0.18 above it. The small cell also mixes the valleys, so the conduction edge can lie 0.3 eV above the cell's lowest level, and is then uncertain by about 0.1.", "definition": "A barrier is the step in energy that a carrier meets in passing from the first layer into the second, as the mean of the superlattice's two interfaces. For electrons it is the second layer's conduction edge less the first's, and for holes the first layer's valence edge less the second's.", "barriers_eV": {"HSE06": {"electrons": -0.392, "holes": 0.329}, "HSE06 with spin–orbit coupling": {"electrons": -0.392, "holes": 0.392}}, "alignment_as_calculated": "of type II, with electrons in the second layer and holes in the first, whose edges lie 0.48 eV apart", "first_layer": {"material": "Si0.28125Ge0.71875", "cell": "one special quasirandom structure of 32 atoms", "unstrained_a_by_Vegards_law_A": 5.589, "mean_strain_in_plane_percent": -0.86, "strain_along_growth_axis_percent": 0.43, "mean_tensile_stress_in_plane_GPa": -1.2, "mean_bond_lengths_A": {"Ge–Ge": 2.432, "Si–Ge": 2.392, "Si–Si": 2.358}, "band_gap_eV": {"HSE06": 0.946, "HSE06 with spin–orbit coupling": 0.87}, "HSE06_valleys_above_conduction_edge_eV": {"Δ": [0.0, 0.0, 0.1], "X": [0.14, 0.1, 0.19], "L": [0.22, 0.23, 0.19, 0.21], "Γ": [0.93]}, "splitting_of_top_two_valence_bands_from_its_parents_under_this_strain_eV": 0.068, "small_cells_own_highest_level_above_the_valence_edge_eV": -0.003, "structure_before_relaxing": {"cell_A": [[7.836, 0.0, 0.0], [0.0, 7.836, 0.0], [0.0, 0.0, 11.269]], "symbols": ["Si", "Si", "Si", "Ge", "Ge", "Si", "Ge", "Ge", "Ge", "Ge", "Ge", "Si", "Ge", "Ge", "Ge", "Si", "Ge", "Si", "Ge", "Ge", "Ge", "Ge", "Ge", "Ge", "Si", "Ge", "Ge", "Ge", "Ge", "Ge", "Ge", "Si"], "positions_A": [[0.0, 0.0, 0.704], [1.959, 0.0, 2.113], [1.959, 1.959, 3.522], [0.0, 1.959, 4.93], [0.0, 0.0, 6.339], [1.959, 0.0, 7.747], [1.959, 1.959, 9.156], [0.0, 1.959, 10.565], [0.0, 3.918, 0.704], [1.959, 3.918, 2.113], [1.959, 5.877, 3.522], [0.0, 5.877, 4.93], [0.0, 3.918, 6.339], [1.959, 3.918, 7.747], [1.959, 5.877, 9.156], [0.0, 5.877, 10.565], [3.918, 0.0, 0.704], [5.877, 0.0, 2.113], [5.877, 1.959, 3.522], [3.918, 1.959, 4.93], [3.918, 0.0, 6.339], [5.877, 0.0, 7.747], [5.877, 1.959, 9.156], [3.918, 1.959, 10.565], [3.918, 3.918, 0.704], [5.877, 3.918, 2.113], [5.877, 5.877, 3.522], [3.918, 5.877, 4.93], [3.918, 3.918, 6.339], [5.877, 3.918, 7.747], [5.877, 5.877, 9.156], [3.918, 5.877, 10.565]]}, "structure_after_relaxing": {"cell_A": [[7.836, 0.0, 0.0], [0.0, 7.836, 0.0], [0.0, 0.0, 11.227]], "symbols": ["Si", "Si", "Si", "Ge", "Ge", "Si", "Ge", "Ge", "Ge", "Ge", "Ge", "Si", "Ge", "Ge", "Ge", "Si", "Ge", "Si", "Ge", "Ge", "Ge", "Ge", "Ge", "Ge", "Si", "Ge", "Ge", "Ge", "Ge", "Ge", "Ge", "Si"], "positions_A": [[0.004, -0.023, 0.729], [1.932, 0.012, 2.1], [1.958, 1.933, 3.464], [0.029, 1.951, 4.878], [0.031, -0.028, 6.315], [1.959, -0.013, 7.73], [1.954, 1.929, 9.11], [0.004, 1.921, 10.552], [0.009, 3.941, 0.679], [1.981, 3.903, 2.1], [1.932, 5.903, 3.498], [0.005, 5.885, 4.9], [0.004, 3.944, 6.28], [1.95, 3.931, 7.73], [1.959, 5.909, 9.162], [0.009, 5.913, 10.557], [3.915, -0.027, 0.735], [5.905, -0.011, 2.079], [5.878, 1.929, 3.468], [3.888, 1.942, 4.877], [3.888, -0.001, 6.339], [5.877, -0.009, 7.725], [5.882, 1.955, 9.132], [3.914, 1.975, 10.551], [3.908, 3.945, 0.687], [5.855, 3.931, 2.077], [5.905, 5.909, 3.503], [3.914, 5.893, 4.9], [3.914, 3.918, 6.303], [5.886, 3.927, 7.724], [5.877, 5.882, 9.185], [3.909, 5.866, 10.557]]}}, "second_layer": {"material": "Si0.78125Ge0.21875", "cell": "one special quasirandom structure of 32 atoms", "unstrained_a_by_Vegards_law_A": 5.48, "mean_strain_in_plane_percent": 1.11, "strain_along_growth_axis_percent": -1.04, "mean_tensile_stress_in_plane_GPa": 2.1, "mean_bond_lengths_A": {"Ge–Ge": 2.443, "Si–Ge": 2.401, "Si–Si": 2.368}, "band_gap_eV": {"HSE06": 0.883, "HSE06 with spin–orbit coupling": 0.87}, "HSE06_valleys_above_conduction_edge_eV": {"Δ": [0.2, 0.21, 0.0], "X": [0.31, 0.3, 0.12], "L": [0.84, 0.84, 0.84, 0.85], "Γ": [2.16]}, "splitting_of_top_two_valence_bands_from_its_parents_under_this_strain_eV": 0.12, "small_cells_own_highest_level_above_the_valence_edge_eV": 0.004, "structure_before_relaxing": {"cell_A": [[7.836, 0.0, 0.0], [0.0, 7.836, 0.0], [0.0, 0.0, 10.847]], "symbols": ["Si", "Si", "Si", "Si", "Si", "Si", "Si", "Si", "Si", "Si", "Ge", "Si", "Si", "Si", "Ge", "Si", "Si", "Si", "Si", "Si", "Si", "Si", "Si", "Ge", "Ge", "Si", "Si", "Si", "Ge", "Ge", "Ge", "Si"], "positions_A": [[0.0, 0.0, 0.678], [1.959, 0.0, 2.034], [1.959, 1.959, 3.39], [0.0, 1.959, 4.745], [0.0, 0.0, 6.101], [1.959, 0.0, 7.457], [1.959, 1.959, 8.813], [0.0, 1.959, 10.169], [0.0, 3.918, 0.678], [1.959, 3.918, 2.034], [1.959, 5.877, 3.39], [0.0, 5.877, 4.745], [0.0, 3.918, 6.101], [1.959, 3.918, 7.457], [1.959, 5.877, 8.813], [0.0, 5.877, 10.169], [3.918, 0.0, 0.678], [5.877, 0.0, 2.034], [5.877, 1.959, 3.39], [3.918, 1.959, 4.745], [3.918, 0.0, 6.101], [5.877, 0.0, 7.457], [5.877, 1.959, 8.813], [3.918, 1.959, 10.169], [3.918, 3.918, 0.678], [5.877, 3.918, 2.034], [5.877, 5.877, 3.39], [3.918, 5.877, 4.745], [3.918, 3.918, 6.101], [5.877, 3.918, 7.457], [5.877, 5.877, 8.813], [3.918, 5.877, 10.169]]}, "structure_after_relaxing": {"cell_A": [[7.836, 0.0, 0.0], [0.0, 7.836, 0.0], [0.0, 0.0, 10.847]], "symbols": ["Si", "Si", "Si", "Si", "Si", "Si", "Si", "Si", "Si", "Si", "Ge", "Si", "Si", "Si", "Ge", "Si", "Si", "Si", "Si", "Si", "Si", "Si", "Si", "Ge", "Ge", "Si", "Si", "Si", "Ge", "Ge", "Ge", "Si"], "positions_A": [[0.001, 0.008, 0.688], [1.952, 0.024, 2.019], [1.953, 1.948, 3.383], [0.004, 1.952, 4.734], [-0.003, 0.007, 6.091], [1.951, 0.021, 7.426], [1.926, 1.952, 8.79], [-0.001, 1.95, 10.173], [-0.003, 3.908, 0.684], [1.933, 3.894, 2.043], [1.949, 5.888, 3.39], [-0.02, 5.885, 4.766], [0.021, 3.912, 6.072], [1.931, 3.898, 7.452], [1.951, 5.885, 8.813], [0.004, 5.884, 10.219], [3.917, -0.014, 0.707], [5.885, -0.0, 2.039], [5.884, 1.952, 3.389], [3.916, 1.932, 4.709], [3.921, 0.012, 6.095], [5.886, 0.026, 7.433], [5.908, 1.927, 8.812], [3.918, 1.93, 10.145], [3.922, 3.932, 0.703], [5.905, 3.917, 2.064], [5.888, 5.883, 3.397], [3.939, 5.904, 4.742], [3.896, 3.908, 6.076], [5.906, 3.893, 7.459], [5.884, 5.911, 8.837], [3.913, 5.905, 10.194]]}}, "superlattice_before_relaxing": {"cell_A": [[7.836, 0.0, 0.0], [0.0, 7.836, 0.0], [0.0, 0.0, 33.11]], "symbols": ["Si", "Si", "Si", "Ge", "Ge", "Si", "Ge", "Ge", "Ge", "Ge", "Ge", "Si", "Ge", "Ge", "Ge", "Si", "Ge", "Si", "Ge", "Ge", "Ge", "Ge", "Ge", "Ge", "Si", "Ge", "Ge", "Ge", "Ge", "Ge", "Ge", "Si", "Si", "Si", "Si", "Ge", "Ge", "Ge", "Ge", "Si", "Ge", "Si", "Ge", "Ge", "Si", "Ge", "Ge", "Ge", "Si", "Si", "Si", "Si", "Si", "Si", "Si", "Si", "Si", "Si", "Ge", "Si", "Si", "Si", "Ge", "Si", "Si", "Si", "Si", "Si", "Si", "Si", "Si", "Ge", "Ge", "Si", "Si", "Si", "Ge", "Ge", "Ge", "Si", "Si", "Si", "Si", "Si", "Si", "Si", "Ge", "Si", "Si", "Si", "Si", "Si", "Ge", "Si", "Si", "Si"], "positions_A": [[0.004, 7.813, 0.729], [1.932, 0.012, 2.1], [1.958, 1.933, 3.464], [0.029, 1.951, 4.878], [0.031, 7.808, 6.315], [1.959, 7.824, 7.73], [1.954, 1.929, 9.11], [0.004, 1.921, 10.552], [0.009, 3.941, 0.679], [1.981, 3.903, 2.1], [1.932, 5.903, 3.498], [0.005, 5.885, 4.9], [0.004, 3.944, 6.28], [1.95, 3.931, 7.73], [1.959, 5.909, 9.162], [0.009, 5.913, 10.557], [3.915, 7.809, 0.735], [5.905, 7.825, 2.079], [5.878, 1.929, 3.468], [3.888, 1.942, 4.877], [3.888, 7.835, 6.339], [5.877, 7.827, 7.725], [5.882, 1.955, 9.132], [3.914, 1.975, 10.551], [3.908, 3.945, 0.687], [5.855, 3.931, 2.077], [5.905, 5.909, 3.503], [3.914, 5.893, 4.9], [3.914, 3.918, 6.303], [5.886, 3.927, 7.724], [5.877, 5.882, 9.185], [3.909, 5.866, 10.557], [0.004, 7.813, 11.956], [1.932, 0.012, 13.326], [1.958, 1.933, 14.691], [0.029, 1.951, 16.104], [0.009, 3.941, 11.906], [1.981, 3.903, 13.327], [1.932, 5.903, 14.724], [0.005, 5.885, 16.127], [3.915, 7.809, 11.962], [5.905, 7.825, 13.305], [5.878, 1.929, 14.695], [3.888, 1.942, 16.104], [3.908, 3.945, 11.913], [5.855, 3.931, 13.303], [5.905, 5.909, 14.73], [3.914, 5.893, 16.127], [0.001, 0.008, 17.528], [1.952, 0.024, 18.859], [1.953, 1.948, 20.222], [0.004, 1.952, 21.574], [7.834, 0.007, 22.931], [1.951, 0.021, 24.266], [1.926, 1.952, 25.63], [7.836, 1.95, 27.013], [7.833, 3.908, 17.524], [1.933, 3.894, 18.883], [1.949, 5.888, 20.23], [7.816, 5.885, 21.606], [0.021, 3.912, 22.912], [1.931, 3.898, 24.292], [1.951, 5.885, 25.653], [0.004, 5.884, 27.059], [3.917, 7.823, 17.547], [5.885, 7.836, 18.879], [5.884, 1.952, 20.229], [3.916, 1.932, 21.549], [3.921, 0.012, 22.935], [5.886, 0.026, 24.272], [5.908, 1.927, 25.652], [3.918, 1.93, 26.985], [3.922, 3.932, 17.543], [5.905, 3.917, 18.904], [5.888, 5.883, 20.237], [3.939, 5.904, 21.581], [3.896, 3.908, 22.916], [5.906, 3.893, 24.299], [5.884, 5.911, 25.677], [3.913, 5.905, 27.034], [0.001, 0.008, 28.375], [1.952, 0.024, 29.705], [1.953, 1.948, 31.069], [0.004, 1.952, 32.421], [7.833, 3.908, 28.371], [1.933, 3.894, 29.73], [1.949, 5.888, 31.077], [7.816, 5.885, 32.452], [3.917, 7.823, 28.393], [5.885, 7.836, 29.726], [5.884, 1.952, 31.075], [3.916, 1.932, 32.396], [3.922, 3.932, 28.389], [5.905, 3.917, 29.75], [5.888, 5.883, 31.083], [3.939, 5.904, 32.428]]}, "superlattice_after_relaxing": {"cell_A": [[7.836, 0.0, 0.0], [0.0, 7.836, 0.0], [0.0, 0.0, 33.11]], "symbols": ["Si", "Si", "Si", "Ge", "Ge", "Si", "Ge", "Ge", "Ge", "Ge", "Ge", "Si", "Ge", "Ge", "Ge", "Si", "Ge", "Si", "Ge", "Ge", "Ge", "Ge", "Ge", "Ge", "Si", "Ge", "Ge", "Ge", "Ge", "Ge", "Ge", "Si", "Si", "Si", "Si", "Ge", "Ge", "Ge", "Ge", "Si", "Ge", "Si", "Ge", "Ge", "Si", "Ge", "Ge", "Ge", "Si", "Si", "Si", "Si", "Si", "Si", "Si", "Si", "Si", "Si", "Ge", "Si", "Si", "Si", "Ge", "Si", "Si", "Si", "Si", "Si", "Si", "Si", "Si", "Ge", "Ge", "Si", "Si", "Si", "Ge", "Ge", "Ge", "Si", "Si", "Si", "Si", "Si", "Si", "Si", "Ge", "Si", "Si", "Si", "Si", "Si", "Ge", "Si", "Si", "Si"], "positions_A": [[-0.001, 7.848, 0.708], [1.933, 0.023, 2.075], [1.959, 1.933, 3.452], [0.034, 1.949, 4.873], [0.033, 7.804, 6.309], [1.958, 7.82, 7.73], [1.955, 1.928, 9.111], [0.007, 1.922, 10.56], [-0.004, 3.906, 0.655], [1.981, 3.893, 2.07], [1.932, 5.903, 3.465], [0.006, 5.886, 4.88], [0.006, 3.949, 6.272], [1.951, 3.934, 7.728], [1.96, 5.909, 9.167], [0.011, 5.912, 10.564], [3.919, 7.839, 0.704], [5.903, 7.841, 2.063], [5.876, 1.925, 3.474], [3.883, 1.941, 4.875], [3.885, 7.831, 6.333], [5.878, 7.824, 7.724], [5.882, 1.955, 9.136], [3.912, 1.973, 10.562], [3.921, 3.915, 0.663], [5.854, 3.915, 2.071], [5.905, 5.912, 3.477], [3.913, 5.894, 4.88], [3.913, 3.921, 6.295], [5.886, 3.93, 7.722], [5.877, 5.881, 9.192], [3.907, 5.866, 10.568], [0.006, 7.811, 11.962], [1.925, 0.011, 13.344], [1.954, 1.928, 14.712], [0.019, 1.96, 16.128], [0.014, 3.943, 11.919], [1.984, 3.905, 13.352], [1.928, 5.908, 14.756], [-0.001, 5.876, 16.173], [3.913, 7.807, 11.981], [5.913, 7.82, 13.316], [5.882, 1.931, 14.692], [3.899, 1.916, 16.107], [3.905, 3.947, 11.924], [5.853, 3.935, 13.309], [5.91, 5.905, 14.748], [3.921, 5.917, 16.154], [-0.003, -0.015, 17.509], [1.947, 0.022, 18.846], [1.946, 1.948, 20.212], [0.004, 1.953, 21.573], [7.833, 0.006, 22.926], [1.951, 0.021, 24.263], [1.925, 1.952, 25.629], [7.836, 1.947, 27.016], [7.836, 3.932, 17.519], [1.933, 3.897, 18.876], [1.953, 5.889, 20.224], [7.815, 5.884, 21.596], [0.022, 3.914, 22.908], [1.929, 3.898, 24.29], [1.95, 5.886, 25.655], [0.005, 5.888, 27.066], [3.922, 7.847, 17.551], [5.89, 7.839, 18.874], [5.892, 1.954, 20.223], [3.915, 1.931, 21.536], [3.922, 0.014, 22.93], [5.885, 0.026, 24.27], [5.91, 1.926, 25.653], [3.917, 1.932, 26.986], [3.92, 3.905, 17.528], [5.904, 3.915, 18.891], [5.884, 5.883, 20.227], [3.94, 5.906, 21.578], [3.895, 3.906, 22.91], [5.908, 3.893, 24.297], [5.884, 5.913, 25.679], [3.912, 5.903, 27.038], [0.002, 0.01, 28.391], [1.962, 0.026, 29.718], [1.958, 1.952, 31.086], [-0.003, 1.92, 32.418], [7.832, 3.906, 28.371], [1.924, 3.892, 29.736], [1.949, 5.884, 31.084], [7.815, 5.915, 32.456], [3.915, 7.823, 28.391], [5.873, 7.836, 29.73], [5.878, 1.949, 31.081], [3.921, 1.977, 32.422], [3.922, 3.933, 28.401], [5.912, 3.917, 29.759], [5.886, 5.886, 31.09], [3.938, 5.859, 32.438]]}, "run_times": ["r²SCAN+rVV10 relaxation of a strained layer in VASP, 2 runs (32 atoms): 848 to 1,184 s each on 16 vCPUs (AMD EPYC).", "r²SCAN and HSE06 levels of a strained layer in VASP, 2 runs (32 atoms): 970 to 2,267 s each on 16 vCPUs (AMD EPYC, Intel Xeon).", "r²SCAN levels of a strained layer, without and with spin–orbit coupling, in VASP, 2 runs (32 atoms): 322 to 773 s each on 16 vCPUs (Intel Xeon).", "r²SCAN relaxation of the superlattice in VASP (96 atoms): 1,167 s on 60 vCPUs (Intel Xeon)."]}